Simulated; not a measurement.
{"formula": "Y6RhAs2", "space_group": "P-62m", "property": "plasma frequency and Fermi velocity", "method": {"name": "r²SCAN+rVV10", "program": "The DFT code and BoltzTraP2 26.3.1", "known_error": "In our tests on 28 metals, its plasma frequencies missed the measured ones by 13% in the median and were mostly too high, most of all in the magnets Fe and FeSn, at 1.7 and 2.6 times the measured."}, "notes": ["BoltzTraP2 interpolated the bands from 108 irreducible k-points. The sums over the Fermi surface are at 300 K, without spin–orbit coupling. The plasma frequency is Drude's, unscreened. All electrons are taken to have one mean free path λ, which isn't calculated. Correlations that make electrons heavier are left out.", "These are the figures of the magnetic order that is given, and can change much with that order.", "The remaining notes are on the crystal's structure and ground state.", "r²SCAN+rVV10 can give a metal moments that are too large, or that the real one lacks, and can choose the wrong order."], "values": {"plasma_frequency_eV": 2.01, "rms_fermi_velocity_1e5_m_per_s": 3.18, "resistivity_times_mean_free_path_1e-16_ohm_m2": 40.9, "lowest_plasma_frequency_eV": 1.37, "highest_plasma_frequency_eV": 2.9, "resistivity_times_mean_free_path_along_best_axis_1e-16_ohm_m2": 21.1, "resistivity_times_mean_free_path_along_worst_axis_1e-16_ohm_m2": 76.8, "spin_polarisation_of_current_percent": 38}, "structure": {"cell": {"a": 7.964, "c": 4.063}, "sites": [["Y", "3f", 0.4096, 0, 0], ["Y", "3g", 0.7509, 0, 0.5], ["Rh", "1a", 0, 0, 0], ["As", "2d", "1/3", "2/3", 0.5]], "relaxed_in": "r²SCAN+rVV10", "starting_structure": "a calculated one from the Alexandria database"}, "ground_state": {"method": "r²SCAN+rVV10", "program": "dft", "energy_above_hull_meV_per_atom": 86, "magnetic_order": "ferromagnetic"}, "notes_on_the_results": {"notes": ["The plasma frequency is 1.37 eV in the ab plane and 2.90 along c, with a root mean square of 2.01.", "The resistivity times λ is 76.8 × 10⁻¹⁶ Ω m² in the ab plane and 21.1 along c, with a harmonic mean of 40.9.", "The mean plasma frequency is 1.67 eV for the majority spin and 1.12 eV for the minority spin, which add in squares. In these sums the two spins have 0.26 and 0.12 states per eV and atom, with root-mean-square velocities of 3.19 and 3.15 × 10⁵ m/s. With one relaxation time, the current's spin polarisation is 38%, in favour of the majority spin."]}, "run_times": {"this_property": ["r²SCAN+rVV10 single point with band energies, 3 runs (9 atoms, 576 k-points, spin-polarised): from 23 s (bands at 49 k-points) to 48 s (bands at 320 k-points) on 16 vCPUs (AMD EPYC), summing to 1.7 min.", "BoltzTraP2, band interpolation and Boltzmann transport, 2 runs (9 atoms, 13 bands): 4 s (108 irreducible k-points) and 5 s (49 irreducible k-points) on 4 vCPUs (AMD EPYC).", "Together these used 27 vCPU-minutes."]}}